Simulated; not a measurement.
{"formula": "Mg2Pd", "space_group": "Fd-3m", "property": "electron–phonon coupling and superconductivity", "method": {"name": "Harmonic phonons and their coupling to the electrons by linear response in r²SCAN, without spin–orbit coupling, and then the isotropic Eliashberg equations, with an assumed μ* of 0.13, the conventional value (arXiv:cond-mat/9604124), which we take at the phonons' root mean square energy", "program": "dft", "known_error": "In our tests on 39 superconductors it gave 0.3 to 5.5 times the measured transition temperature, and typically 1.3 times, on 20 its λ was typically 1.5 times the value inferred from experiment, and a few metals that hardly superconduct, or don't, got transitions of up to 12 K."}, "notes": ["The mesh of phonons stands for a supercell 12 Å wide. The electrons' smearing of 0.4 eV, with which the phonons were calculated, can hide a weak charge-density wave. For the sums over the Fermi surface, the phonons and their coupling were interpolated onto a much denser mesh.", "A transition temperature of zero means that none was found down to 0.1 K."], "caution": "Some of these results are doubtful; see the notes after them.", "structure": {"origin_choice": 2, "cell": {"a": 12.027}, "sites": [["Mg", "16c", 0, 0, 0], ["Mg", "48f", 0.4307, 0.125, 0.125], ["Pd", "32e", 0.2164, 0.2164, 0.2164]], "relaxed_in": "r²SCAN", "starting_structure": "a calculated one from the Materials Project"}, "values": {"electron_phonon_coupling_lambda": 0.27, "lambda_by_the_element_that_moves": {"Mg": 0.14, "Pd": 0.13}, "three_lowest_branches_share_of_lambda_percent": 10, "most_strongly_coupled_share_of_the_zone_that_gives_half_of_lambda_percent": 47, "superconducting_temperature_K": 0.0, "superconducting_temperature_at_other_mu_star_K": {"0.10": 0, "0.16": 0}, "superconducting_temperature_anisotropic_K": 0.0, "sommerfeld_coefficient_with_phonon_enhancement_mJ_per_K2_per_mol_of_formula_units": 3.3, "states_of_both_spins_at_fermi_level_per_eV_per_atom": 0.37, "plasma_energy_eV": 4.4, "root_mean_square_fermi_speed_1e6_m_per_s": 0.6, "coupling_weighted_logarithmic_mean_phonon_energy_meV": 15, "coupling_weighted_root_mean_square_phonon_energy_meV": 20, "lambda_times_mean_square_phonon_energy_meV2": 110, "phonon_energy_below_which_half_of_lambda_lies_meV": 14, "highest_phonon_energy_meV": 39}, "ground_state": {"method": "r²SCAN", "program": "dft", "energy_above_hull_meV_per_atom": 0, "magnetic_order": "none"}, "notes_on_the_results": {"notes": ["With an eighth of the points on the mesh for the Fermi surface, λ comes out 1% higher. The full mesh's density of states is within 3% of the converged one. The phonons' own mesh wasn't refined. At q = (0.5, 0.5, 0.5) in the reciprocal axes of the cell that is given, where a distortion would double the primitive cell, the phonons are merely interpolated, so an instability there could be missed."]}, "run_times": {"this_property": ["r²SCAN single point, 2 runs (24 atoms): 23 s (3×3×3 k-mesh) and 56 s (6×6×6 k-mesh) on 4 vCPUs (Intel Xeon).", "r²SCAN relaxation (24 atoms, 5×5×5 k-mesh, 2 steps): 8 s on 16 vCPUs (AMD EPYC).", "r²SCAN DFPT electron–phonon coupling with its ground state, Boltzmann resistivity and Eliashberg equations (24 atoms, 108 k-points, 4-point q-mesh, 2,048-point fine k- and q-mesh): 38 min on 60 vCPUs (AMD EPYC).", "Together these used 38 vCPU-hours."]}}